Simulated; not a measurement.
{"formula": "LuBiRu2O7", "space_group": "Imma", "property": "Mössbauer parameters", "of": {"nucleus": "99Ru"}, "method": {"name": "r²SCAN", "program": "dft", "known_error": "In our tests its isomer shifts missed 11 measured ones by 0.06 mm/s on average, of a range of 1.9."}, "notes": ["The parameters are for atoms at rest. Velocities are for the γ ray of 89.4 keV. The coupling is eQVzz, for the excited level's tabulated quadrupole moment Q of +231 mb (Stone, IAEA, INDC(NDS)-0833, 2021). A site's number counts its element's sites in the structure's order.", "The hyperfine field rests on the calculated magnetic order, leaves out its orbital and dipolar parts, which can be as large, and isn't given as a value. In our tests on two oxides, with parallel spins, it was 0.9 and 2.9 times the measured one.", "The isomer shift is against Ru metal, from the density at the nucleus by a straight line that is fitted to the measured shifts of 11 sites. Four of those are complex ions, which we calculated in salts of our own choice. We haven't compared this nucleus's calculated couplings with measured ones.", "Spin–orbit coupling is left out, which can move the gradients at and beside Lu and Bi. In our tests it moved some heavy elements' by next to nothing, and Bi's in Bi₂Se₃ by over half.", "The gradients are those of the magnetic state, whose order, uneven filling of the orbitals or slight distortion can give a site a gradient or an asymmetry that the structure's symmetry forbids.", "The gradient at Ru depends on how its open d shell is filled, which spin–orbit coupling, left out here, can change. In our tests on four salts of Fe with nearly degenerate d orbitals, the splittings were mostly 1.6 to 3 times too large.", "The remaining notes are on the crystal's structure and ground state.", "The ground state's band edges weren't searched for again with spin–orbit coupling, so its gap with that may be too wide. The ground state's two gaps alone don't show whether spin–orbit coupling has inverted the bands.", "The magnetic orders were compared without spin–orbit coupling, which is strong on Ru, and can change which is lowest.", "r²SCAN can choose the wrong magnetic order, or give one to a crystal that really has none."], "caution": "The crystal's structure or ground state is in some doubt; see the notes after the results.", "values": {"sites": {"Ru1": {"isomer_shift_mm_per_s": -0.28, "quadrupole_coupling_mm_per_s": -1.1, "Vzz_1e21_V_per_m2": -14.2, "asymmetry": 0.47, "Vzz_axis": "at 60° to its shortest bond (to O)", "contact_hyperfine_field_T": null}, "Ru2": {"isomer_shift_mm_per_s": -0.26, "quadrupole_coupling_mm_per_s": -1.18, "Vzz_1e21_V_per_m2": -15.3, "asymmetry": 0.36, "Vzz_axis": "at 60° to its shortest bond (to O)", "contact_hyperfine_field_T": null}}, "mean_isomer_shift_mm_per_s": -0.27}, "structure": {"cell": {"a": 7.183, "b": 7.225, "c": 10.22}, "sites": [["Lu", "4a", 0, 0, 0], ["Bi", "4c", 0.25, 0.25, 0.25], ["Ru", "4b", 0, 0, 0.5], ["Ru", "4d", 0.25, 0.25, 0.75], ["O", "4e", 0, 0.25, 0.1136], ["O", "4e", 0, 0.25, 0.4206], ["O", "4e", 0, 0.25, 0.8345], ["O", "16j", 0.2132, 0.0436, 0.6222]], "relaxed_in": "r²SCAN", "starting_structure": "a guess, made by putting other elements into another crystal's structure, and relaxing or resizing it with learned potentials"}, "ground_state": {"method": "r²SCAN", "program": "dft", "energy_above_hull_meV_per_atom": 9, "magnetic_order": "antiferromagnetic"}, "notes_on_the_results": {"notes": ["At Ru1 the calculation gives a contact hyperfine field of size 34.7 T.", "At Ru2 the calculation gives a contact hyperfine field of size 36.9 T.", "By Löwdin's projections, Ru1's d orbitals hold 6.20 electrons, and dxy + dx²−y² − (dxz + dyz)/2 − dz² is −0.61, with z along the axis of Vzz; Ru2's d orbitals hold 6.17 electrons, and dxy + dx²−y² − (dxz + dyz)/2 − dz² is −0.67, with z along the axis of Vzz. These counts move charge from anions to cations, so they compare only between sites with like neighbours, and to about 0.03 electron. A positive imbalance makes Vzz more positive, but uneven p orbitals, which aren't counted, often outweigh it.", "The remaining notes are on the crystal's structure and ground state.", "In its magnetic order, a distortion shifts atoms by up to 0.09 Å, which is averaged out in the structure that is given.", "Without a U, the gap in r²SCAN of a compound with moments on an open d shell can be several times too narrow."]}, "run_times": {"this_property": ["r²SCAN single point with electric field gradients (44 atoms, 72 k-points, spin-polarised): 3.9 min on 16 vCPUs (Intel Xeon).", "r²SCAN single point (44 atoms, 72 k-points, spin-polarised): 5.7 min on 16 vCPUs (Intel Xeon).", "Together these used 2.6 vCPU-hours."]}}